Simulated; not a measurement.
{"formula": "Y2AgIn2", "space_group": "Amm2", "property": "electric field gradients and quadrupole couplings", "method": {"name": "r²SCAN", "program": "dft", "known_error": "In our tests on 74 crystals, 83 quadrupole couplings of various elements lay typically 10% from the measured ones, and within 25% four times in five, though small ones can be far off."}, "notes": ["The gradients are for atoms at rest. Vzz is the tensor's principal value of largest size. A coupling is the size of eQVzz/h, for the isotope's tabulated quadrupole moment Q (Stone, IAEA, INDC(NDS)-0833, 2021). A site's number counts its element's sites in the structure's order.", "Spin–orbit coupling is left out, which can move the gradients at and beside In. In our tests it moved some heavy elements' by next to nothing, and Bi's in Bi₂Se₃ by over half."], "caution": "Some of these results are doubtful; see the notes after them.", "values": {"sites": {"Y1": {"Vzz_1e21_V_per_m2": -2.06, "asymmetry": 0.43}, "Y2": {"Vzz_1e21_V_per_m2": -1.57, "asymmetry": 0.71}, "Ag": {"Vzz_1e21_V_per_m2": 13.5, "asymmetry": 0.27}, "In1": {"Vzz_1e21_V_per_m2": -10.6, "asymmetry": 0.72, "Vzz_axis": "along b", "isotope": "115In", "quadrupole_coupling_size_MHz": 198, "highest_NQR_line_MHz": 31.5}, "In2": {"Vzz_1e21_V_per_m2": 11.4, "asymmetry": 0.96, "Vzz_axis": "along a", "isotope": "115In", "quadrupole_coupling_size_MHz": 213, "highest_NQR_line_MHz": 32.7}}}, "structure": {"cell": {"a": 3.525, "b": 4.678, "c": 14.977}, "sites": [["Y", "2a", 0, 0, 0], ["Y", "2a", 0, 0, 0.232], ["Ag", "2b", 0.5, 0, 0.4184], ["In", "2b", 0.5, 0, 0.6126], ["In", "2b", 0.5, 0, 0.8185]], "relaxed_in": "r²SCAN", "starting_structure": "a calculated one from the Alexandria database"}, "ground_state": {"method": "r²SCAN", "program": "dft", "energy_above_hull_meV_per_atom": 36, "magnetic_order": "none"}, "notes_on_the_results": {"notes": ["By Löwdin's projections, In1's p orbital along the axis of Vzz holds 0.97 electrons, and the two across it 0.76 each on average; In2's p orbital along the axis of Vzz holds 0.74 electrons, and the two across it 0.93 each on average. These counts move charge from anions to cations, so they compare only between sites with like neighbours, and to about 0.03 electron. In our tests such counts followed large changes of a gradient, but not always those of about 10%.", "At Y1, Y2 and Ag, a coarser mesh of k-points may change the gradient by up to a quarter, or by 0.04 × 10²¹ V/m² where it is small.", "Where the asymmetry is near 1, Vzz's sign and axis say little."]}, "run_times": {"this_property": ["r²SCAN single point with electric field gradients (5 atoms, 3,264 k-points): 21 s on 16 vCPUs (AMD EPYC).", "r²SCAN single point with electric field gradients (5 atoms, 1,500 k-points): 36 s on 4 vCPUs (AMD EPYC).", "r²SCAN single point (5 atoms, 756 k-points): 28 s on 4 vCPUs (AMD EPYC).", "Together these used 9.9 vCPU-minutes."]}}